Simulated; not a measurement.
{"formula": "La2Pd5Zn12", "space_group": "R-3m", "property": "relaxed structure and formation energy", "method": {"name": "r²SCAN", "program": "dft", "known_error": "On alloys and other crystals with few anions or none in our tests, it missed measured formation enthalpies by 0.05 eV per atom and volumes by 1.5% on average. Its competing phases and elements may have used any of our builds. Put on one zero, their energies agreed within 0.13 meV per atom in nine of ten, but about one magnetic run in fifty ended in another state."}, "notes": ["A learned potential took the relaxation's first steps, and DFT finished it. No distortion of lower symmetry was looked for, except any that an order of spins or orbitals brings, so the crystal may be unstable against one.", "The hull is built from a list of measured and predicted phases of these elements, in the same method. Most of those were relaxed by a learned potential and then loosely by DFT, which in a few left the potential's cell as it was.", "In our tests the cohesive energies of 22 transition metals missed by 0.4 eV per atom on average, and a compound carries its elements' errors in proportion.", "The states at the Fermi level are averaged over about 0.1 eV.", "A label such as Pd1 counts that element's sites, in the structure's order.", "The formation energy is relative to double hcp La, fcc Pd (ferromagnetic in r²SCAN, unlike the real metal; the moments lower that metal by about 10 meV per Pd atom) and hcp Zn.", "Our list of phases has no other structure of this formula, so none was compared."], "values": {"formation_energy_eV_per_atom": -0.466, "energy_above_hull_meV_per_atom": 60, "cohesive_energy_eV_per_atom": 2.89, "band_gap_eV": 0.0, "states_at_fermi_level_per_eV_per_atom": 0.49, "unenhanced_sommerfeld_coefficient_mJ_per_K2_per_mol_of_atoms": 1.16, "density_g_per_cm3": 8.34, "volume_Å3_per_atom": 16.7, "magnetic_order": "none", "dimensions_of_bonding": 3, "is_polar": false, "nearest_neighbours_Å": {"Pd–Zn": 2.56, "Pd–Pd": 2.75, "La–Pd": 2.97}, "neighbours": {"La": "4 Pd (1 at 2.97 and 3 at 3.43 Å) and 15 Zn at 3.32 to 3.53 Å", "Pd1": "4 Pd (1 at 2.75 and 3 at 2.77 Å), 9 Zn (3 at 2.80 and 6 at 2.94 Å) and 1 La at 2.97 Å", "Pd2": "8 Zn (4 at 2.56 and 4 at 2.65 Å), 2 Pd at 2.77 Å and 2 La at 3.43 Å [icosahedron]", "Zn1": "4 Pd (2 at 2.56 and 2 at 2.94 Å), 6 Zn (2 at 2.60, 2 at 2.69 and 2 at 2.84 Å) and 2 La at 3.32 Å [distorted icosahedron]", "Zn2": "3 Pd (2 at 2.65 and 1 at 2.80 Å), 6 Zn (4 at 2.69 and 2 at 2.84 Å) and 3 La (1 at 3.33, 1 at 3.34 and 1 at 3.53 Å)"}, "lowest_mixture_of_other_formulas": [{"formula": "LaPd2Zn4", "space_group": "P4_2/mnm", "share_of_atoms": 0.516, "formation_energy_eV_per_atom": -0.586, "structure_is_from": "Alexandria"}, {"formula": "LaPd2Zn9", "space_group": "I4_1/amd", "share_of_atoms": 0.379, "formation_energy_eV_per_atom": -0.424, "structure_is_from": "Alexandria"}, {"formula": "PdZn", "space_group": "P4/mmm", "share_of_atoms": 0.105, "formation_energy_eV_per_atom": -0.596, "structure_is_from": "the Materials Project"}], "energy_above_that_mixture_meV_per_atom": 60}, "structure": {"cell": {"a": 9.19, "c": 13.017}, "sites": [["La", "6c", 0, 0, 0.3342], ["Pd", "6c", 0, 0, 0.1057], ["Pd", "9d", 0.5, 0, 0.5], ["Zn", "18f", 0.2829, 0, 0], ["Zn", "18h", 0.1655, 0.8345, 0.1782]], "relaxed_in": "r²SCAN", "before_relaxation": {"source": "a calculated one from the Alexandria database", "space_group": "R-3m", "cell": {"a": 9.276, "c": 13.155}, "sites": [["La", "6c", 0, 0, 0.3338], ["Pd", "6c", 0, 0, 0.106], ["Pd", "9d", 0.5, 0, 0.5], ["Zn", "18f", 0.2857, 0, 0], ["Zn", "18h", 0.1657, 0.8343, 0.18]]}}, "notes_on_the_results": {"notes": ["No lower state came from starting with parallel spins."]}, "run_times": {"relaxation_and_ground_state": ["The learned potential PET-MAD, first guess at the structure, which DFT may not use (19 atoms): 18 s on 4 vCPUs (AMD EPYC).", "r²SCAN single point, 2 runs (19 atoms): 20 s (108 k-points, light settings) and 29 s (32 k-points, spin-polarised) on 4 vCPUs (Intel Xeon).", "r²SCAN single point, 3 runs (19 atoms): from 9 s (108 k-points, spin-polarised, light settings) to 26 s (400 k-points) on 16 vCPUs (Intel Xeon), summing to 49 s.", "r²SCAN relaxation, 2 runs (19 atoms): 20 s (112 k-points, 6 steps) and 30 s (400 k-points, 4 steps) on 16 vCPUs (Intel Xeon).", "r²SCAN single point with band energies (19 atoms, 175 k-points, bands at 100 k-points): 18 s on 16 vCPUs (Intel Xeon).", "Together these used 36 vCPU-minutes."]}}